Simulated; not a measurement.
{"property": "core-level binding energies and their shifts (XPS)", "surface": "bare Rh(111)", "species": "What this step leaves on the surface.", "step": "Dissociative adsorption, on bare Rh(111): MoO₂Cl₂ dissociates at its bond to Cl", "equation": "MoO₂Cl₂ → MoO₂Cl* + Cl*", "notation": "A star marks what is bound to the surface.", "molecules": ["MoO₂Cl₂, dichlorodioxomolybdenum"], "structure_from": "r²SCAN+rVV10 in our DFT code relaxed it, after a search with a learned potential. In that functional the step's energy is -3.24 eV, where a negative one is downhill. That doesn't show that the step occurs, and the product may have lower forms.", "series": ["Core levels after a step on several surfaces: MoO₂Cl₂ dissociates at its bond to Cl, changing the surface", "Core levels after a step on bare Rh(111): a precursor of Mo dissociates at its bond to Cl, changing the rest of the precursor", "Core levels after a step on bare Rh(111): MoO₂Cl₂ dissociates at its bond to L, changing which ligand L reacts", "Core levels after a step on bare Rh(111): MoO₂Cl₂ loses one Cl after another, the first as it arrives from the gas, changing the number of ligands already lost"], "slab": "The slab was cut from the bulk crystal, with 4 atomic layers. The lowest 2 are held at the bulk's places. Here its cell has 64 Rh, Mo, 2 O and 2 Cl in all, on 0.99 nm², which makes 1.01 of the added species per nm².", "definition": "A binding energy is the energy that takes one electron out of that atom's core shell, with the other electrons relaxed and the nuclei held, as in the main line of an X-ray photoelectron spectrum (XPS). It counts from the Fermi level. For a shift from a gas, the clean face's work function is added. A shift is this line less the other, so that a positive one is a higher binding energy. Its initial-state part is the change in the depth of the shell's Kohn–Sham level without a hole, and its final-state part is the rest, which is negative where the hole is better screened. Satellites, multiplets and vibrations are left out.", "method": "Plane-wave PAW DFT in VASP 6.6.1, in r²SCAN, RPBE and PBEsol, all on that one structure, with a cutoff of 450 eV, real-space projectors, Gaussian smearing of 0.15 eV, a Γ-centred 3×3 mesh, and the Coulomb kernel cut off across the vacuum. The PAW files are Rh, Mo_sv, O and Cl_GW. Each energy is the difference of two self-consistent total energies, with and without the hole (ΔSCF). The hole is spherical and has no spin, and the rest of the core is frozen. The runs have no spin. The electron goes to the Fermi level. Our own classical correction, for a charge and its mirror image with the calculated dipole, takes out the repulsion of the hole's periodic images. Charges are Bader's, from critic2, and count the hole's own. They're only a rough guide to a shift, since a hole makes its atom's basin swell, and the border between two atoms of one element moves easily. So a species' gain of Bader electrons overstates what the hole draws from the slab, most of all where its atom is bonded to the surface. A bond here is a distance within about 0.4 Å of the sum of two covalent radii.", "scale": "The calculation gives only differences, so each functional is made to match one measured line of each element, which no shift depends on: Mo 3d5/2 at 227.9 eV from the Fermi level in molybdenum (as given by the X-Ray Data Booklet); Cl 2p3/2 at 207.39 eV in HCl gas (as given by Beach, 1985); O 1s at 539.9 eV in H2O gas (as given by Ozaki et al., 2016); Rh 3d5/2 at 307.2 eV from the Fermi level in rhodium (as given by the X-Ray Data Booklet).", "known_errors": "Our lab check was on faces of metals, clean and with atoms or small molecules. r²SCAN missed 19 measured shifts of the substrate's own top atoms by 0.07 eV on average, or 20% of their mean size (RPBE by 0.06 eV and PBEsol by 0.06 eV), and by 0.1 at most, and had the right sign in 15 of the 15 of 0.2 eV or more. It missed 34 binding energies by 0.20 eV on average, or 0.05% (RPBE by 0.26 eV and PBEsol by 0.27 eV), and by 0.7 at most. In a change of those from one species or surface to another it missed by 0.29 eV, or 23% of the changes' mean size. That met our own marks. It had no case like this one, with such a species on this sort of substrate, so these values' errors may be larger. A transition metal's own line in a compound is less sure: r²SCAN missed 6 measured shifts of Ti, Cr, Fe and Co between gases by 0.45 eV on average, or 18% (HSE06 by 0.30 eV). The scale of Mo is set in a metallic crystal, and carries over to other materials less well. On such scales r²SCAN's binding energies of gases were off from measurements by -0.1 to +0.1 eV for Sn, -1.2 to -0.3 eV for Ti, -1.1 to -0.3 eV for Cr, +0.3 to +0.4 eV for Fe and +0.2 to +0.9 eV for Co (at most 0.3%), and no other element was tested. A distance between such a line and another element's has that error too, and shifts between like compounds should be surer. On the molecules by which we chose the PAW files, r²SCAN's shifts differed on average from those of all-electron PySCF, whose whole core relaxes, by 0.17 eV for Mo (3%; 4 molecules; 0.04 eV in the final-state part alone), 0.09 eV for Cl (3%; 7 molecules; 0.03 eV in the final-state part alone) and 0.03 eV for O (2%; 8 molecules; 0.05 eV in the final-state part alone). No all-electron calculation has tested the frozen core of Rh. In tests on Al, Cu or Ru, a line moved by 0.02 eV on average and 0.07 at most with the holes twice as far apart, at the same coverage (6 holes, in PBEsol); by 0.01 eV on average and 0.02 at most with a finer k-mesh (6 holes, in PBEsol); by 0.04 eV on average and 0.14 at most with a cutoff of 600 eV and exact projectors (6 holes, in r²SCAN). At the top of a tall species the holes' distance moved one by 0.11 eV. No thicker slab of a metal was tested. No shift of a surface species from a free molecule was checked against measurements, and such a one also has the error of the face's vacuum level. The lines are for this coverage, and include the field of the species in the other cells. In three PBEsol tests outside metals, a quarter of the coverage moved a line by 0.14 to 0.37 eV, or 14 to 27% of the species' change to the vacuum level. A line also depends on its structure: bonds 0.02 Å shorter moved one molecule's Hf 4f by 0.22 eV.", "substrate": {"about": "Its own lines are of a hole in a supercell of 64 atoms of the bulk crystal, at the slab's calculated lattice. The scales' crystals have lattices of their own, so even a pure metal's line can differ a little from the one that sets its scale.", "binding_energy_eV": {"Rh 3d5/2": {"r²SCAN": 307.22, "RPBE": 307.22, "PBEsol": 307.22}}, "clean_face's_work_function_eV": {"r²SCAN": 5.14, "RPBE": 4.97, "PBEsol": 5.29}, "work_function_with_the_species_in_r²SCAN_eV": 5.43}, "lines": [{"line": "Mo 3d5/2", "atom": "Mo1", "which_is": "Mo in ClMoO2, bonded to 2 O and Cl, and to Rh of the surface", "atoms_like_it_with_itself": 1, "bond_lengths_ang": {"O": [1.76, 1.76], "Cl": [2.26], "surface Rh": [2.43]}, "height_over_the_clean_face's_outermost_heavy_atom_ang": 2.1, "binding_energy_eV": {"r²SCAN": 229.6, "RPBE": 229.42, "PBEsol": 229.38}, "shifts": [{"from": "free MoO2Cl2's Mo bonded to 2 O and 2 Cl", "eV": {"r²SCAN": -4.87, "RPBE": -4.76, "PBEsol": -4.47}, "initial-state_part_in_r²SCAN_eV": -1.14, "final-state_part_in_r²SCAN_eV": -3.73}], "in_r²SCAN": {"bader_charge_without_and_with_the_hole_e": [1.99, 1.54], "species'_gain_of_bader_electrons_with_the_hole": 1.16, "correction_for_the_hole's_images_already_included_eV": 0.0}}, {"line": "Cl 2p3/2", "atom": "Cl2", "which_is": "Cl, bonded to 3 Rh of the surface", "atoms_like_it_with_itself": 1, "bond_lengths_ang": {"surface Rh": [2.39, 2.45, 2.45]}, "height_over_the_clean_face's_outermost_heavy_atom_ang": 1.9, "binding_energy_eV": {"r²SCAN": 198.51, "RPBE": 198.59, "PBEsol": 198.65}, "shifts": [{"from": "free MoO2Cl2's Cl bonded to Mo", "eV": {"r²SCAN": -2.9, "RPBE": -2.86, "PBEsol": -2.63}, "initial-state_part_in_r²SCAN_eV": 0.26, "final-state_part_in_r²SCAN_eV": -3.16}], "in_r²SCAN": {"bader_charge_without_and_with_the_hole_e": [-0.38, 0.01], "species'_gain_of_bader_electrons_with_the_hole": 0.67, "correction_for_the_hole's_images_already_included_eV": 0.0}}, {"line": "O 1s", "atom": "O3", "which_is": "O in ClMoO2, bonded to Mo, and to Rh of the surface", "atoms_like_it_with_itself": 2, "bond_lengths_ang": {"Mo": [1.76], "surface Rh": [2.1]}, "height_over_the_clean_face's_outermost_heavy_atom_ang": 2.2, "binding_energy_eV": {"r²SCAN": 529.9, "RPBE": 529.94, "PBEsol": 530.12}, "shifts": [{"from": "free MoO2Cl2's O bonded to Mo", "eV": {"r²SCAN": -3.36, "RPBE": -3.34, "PBEsol": -3.06}, "initial-state_part_in_r²SCAN_eV": -0.41, "final-state_part_in_r²SCAN_eV": -2.95}], "in_r²SCAN": {"bader_charge_without_and_with_the_hole_e": [-0.85, -0.62], "species'_gain_of_bader_electrons_with_the_hole": 0.84, "correction_for_the_hole's_images_already_included_eV": 0.0}}, {"line": "Cl 2p3/2", "atom": "Cl4", "which_is": "Cl in ClMoO2, bonded to Mo", "atoms_like_it_with_itself": 1, "bond_lengths_ang": {"Mo": [2.26]}, "height_over_the_clean_face's_outermost_heavy_atom_ang": 3.7, "binding_energy_eV": {"r²SCAN": 198.41, "RPBE": 198.45, "PBEsol": 198.41}, "shifts": [{"from": "free MoO2Cl2's Cl bonded to Mo", "eV": {"r²SCAN": -3.0, "RPBE": -3.01, "PBEsol": -2.87}, "initial-state_part_in_r²SCAN_eV": -0.7, "final-state_part_in_r²SCAN_eV": -2.3}], "in_r²SCAN": {"bader_charge_without_and_with_the_hole_e": [-0.51, 0.04], "species'_gain_of_bader_electrons_with_the_hole": 0.73, "correction_for_the_hole's_images_already_included_eV": -0.09}}, {"line": "Rh 3d5/2", "atom": "Rh5", "which_is": "surface Rh bonded to 9 Rh, and to Cl of the species", "atoms_like_it_with_itself": 3, "bond_lengths_ang": {"Rh": "2.62 to 2.76", "species Cl": [2.45]}, "height_over_the_clean_face's_outermost_heavy_atom_ang": 0.0, "binding_energy_eV": {"r²SCAN": 306.88, "RPBE": 306.88, "PBEsol": 306.89}, "shifts": [{"from": "the substrate's own line", "eV": {"r²SCAN": -0.34, "RPBE": -0.34, "PBEsol": -0.33}, "initial-state_part_in_r²SCAN_eV": -0.4, "final-state_part_in_r²SCAN_eV": 0.06}], "in_r²SCAN": {"bader_charge_without_and_with_the_hole_e": [0.08, -0.04], "range_of_the_like_atoms'_initial-state_shifts_from_this_one_eV": [-0.04, 0.06], "correction_for_the_hole's_images_already_included_eV": 0.0}}, {"line": "Rh 3d5/2", "atom": "Rh6", "which_is": "surface Rh bonded to 9 Rh, and to O of the species", "atoms_like_it_with_itself": 2, "bond_lengths_ang": {"Rh": "2.65 to 2.79", "species O": [2.1]}, "height_over_the_clean_face's_outermost_heavy_atom_ang": 0.1, "binding_energy_eV": {"r²SCAN": 307.08, "RPBE": 307.06, "PBEsol": 307.06}, "shifts": [{"from": "the substrate's own line", "eV": {"r²SCAN": -0.14, "RPBE": -0.16, "PBEsol": -0.16}, "initial-state_part_in_r²SCAN_eV": -0.21, "final-state_part_in_r²SCAN_eV": 0.07}], "in_r²SCAN": {"bader_charge_without_and_with_the_hole_e": [0.11, -0.02], "correction_for_the_hole's_images_already_included_eV": 0.0}}, {"line": "Rh 3d5/2", "atom": "Rh7", "which_is": "surface Rh bonded to 9 Rh, and to Mo of the species", "atoms_like_it_with_itself": 1, "bond_lengths_ang": {"Rh": "2.62 to 2.79", "species Mo": [2.43]}, "height_over_the_clean_face's_outermost_heavy_atom_ang": 0.1, "binding_energy_eV": {"r²SCAN": 307.16, "RPBE": 307.12, "PBEsol": 307.09}, "shifts": [{"from": "the substrate's own line", "eV": {"r²SCAN": -0.06, "RPBE": -0.1, "PBEsol": -0.13}, "initial-state_part_in_r²SCAN_eV": -0.28, "final-state_part_in_r²SCAN_eV": 0.22}], "in_r²SCAN": {"bader_charge_without_and_with_the_hole_e": [-0.24, -0.33], "correction_for_the_hole's_images_already_included_eV": 0.0}}], "agreement_of_the_functionals": {"shifts_whose_sign_they_agree_on": 6, "shifts_whose_sign_they_disagree_on": 0, "other_shifts_within_0.1_eV_of_zero_in_one_or_more": 1, "their_mean_span": "0.17 eV, or 8% of the shifts' mean size"}, "clean_face's_top_atoms'_binding_energies_in_r²SCAN_eV": ["Rh bonded to 9 Rh, 0.0 Å deep: 306.79", "Rh bonded to 12 Rh, 2.2 Å deep: 307.41"], "structure": {"about": "In Å, with z along the outward normal. The atoms with lines are numbered, and the rest of the species and the slab's nearest atoms follow.", "cell_ang": [[10.714, 0.0, 0.0], [-5.357, 9.279, 0.0], [0.0, 0.0, 21.0]], "atoms": ["Mo1 0.00 0.00 0.00", "Cl2 -4.11 0.46 -0.27", "O3 -1.37 -1.10 0.04", "Cl4 -0.07 1.59 1.61", "Rh5 -4.07 -1.16 -2.11", "Rh6 -1.40 -1.17 -2.06", "Rh7 -0.01 1.26 -2.08", "O 1.46 -0.98 0.04", "Rh 1.38 -1.16 -2.06", "Rh -5.42 1.23 -2.11", "Rh -2.70 1.24 -2.11", "Rh -4.04 -2.64 -4.27", "Rh 1.31 3.52 -2.13", "Rh -1.35 3.53 -2.13", "Rh -2.71 -3.46 -2.14", "Rh -5.38 -3.46 -2.14", "Rh -6.72 -1.14 -2.14", "Rh -1.36 -2.64 -4.27", "Rh -5.38 -0.34 -4.30", "Rh -1.38 1.96 -4.27", "Rh -0.03 -3.46 -2.14", "Rh 2.66 1.23 -2.14", "Rh -2.70 -0.34 -4.28", "Rh 1.31 1.97 -4.30", "Rh -0.02 -0.34 -4.27", "Rh 2.67 -3.46 -2.14"]}, "run_times": ["the ground state of a slab in VASP, in PBEsol and then RPBE and then r²SCAN (69 atoms): 1,672 s on 16 vCPUs (AMD EPYC).", "a core hole of a slab in VASP, in PBEsol and then RPBE and then r²SCAN, 7 runs (69 atoms): 1,485 to 2,666 s each on 16 vCPUs (AMD EPYC, Intel Xeon)."]}